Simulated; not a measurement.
{"material": "amorphous Al₇₂Sr₂₈ oxide", "nominal_atomic_percent": {"Al": 30.51, "O": 57.63, "Sr": 11.86}, "how_its_cells_were_made": "The learned potential PET-MAD-S 1.6 cooled 6 melts of about 98 atoms (starting temperature 3400 to 4000 K) at 74 to 89 K/ps, with its pressure corrected to DFT's, to 45% of their starting temperature, and then to 300 K in a few ps. VASP, in r²SCAN+rVV10 without spin, then relaxed each glass's atoms and volume at 0 K. Springs kept the hot anions from pairing. So fast a quench leaves more disorder than a real glass has, and the composition may really crystallise or unmix.", "cell": "Number 1 of 6. One cell's values scatter about the glass's.", "atoms_in_the_cell": {"Al": 30, "O": 57, "Sr": 12}, "structure": {"method": "A learned potential's quench, last relaxed in r²SCAN+rVV10 by our DFT code.", "cubic_cell_side_angstrom": 10.946, "positions_angstrom": {"Al": [[3.74, 3.56, 1.5], [10.14, 3.37, 8.28], [5.53, 9.25, 5.59], [9.52, 9.81, 2.31], [7.68, 4.09, 5.3], [9.46, 3.09, 3.13], [0.21, 3.72, 0.15], [3.38, 0.37, 1.47], [5.82, 6.23, 5.54], [4.43, 6.16, 2.61], [7.51, 4.9, 8.07], [6.04, 1.29, 5.33], [0.62, 1.13, 2.11], [1.49, 5.24, 2.2], [4.81, 8.94, 2.56], [1.8, 3.51, 7.84], [8.52, 3.97, 0.62], [0.98, 9.99, 6.61], [3.33, 5.94, 10.08], [7.78, 2.1, 9.3], [6.0, 10.62, 8.14], [1.25, 7.74, 8.58], [7.3, 10.2, 3.51], [2.58, 10.24, 4.39], [5.73, 7.26, 8.18], [10.21, 9.01, 4.8], [6.73, 4.45, 2.61], [3.43, 0.84, 6.91], [10.37, 6.24, 10.48], [3.06, 5.74, 7.2]], "O": [[7.73, 3.01, 2.63], [8.97, 10.24, 4.1], [1.94, 0.42, 5.96], [7.83, 9.85, 1.84], [7.45, 5.23, 1.22], [7.0, 5.32, 4.11], [10.69, 10.72, 1.44], [4.67, 6.31, 7.03], [1.35, 9.5, 8.26], [9.29, 1.84, 8.46], [2.71, 2.04, 8.04], [2.77, 6.44, 2.16], [6.79, 5.03, 6.48], [0.59, 5.66, 3.61], [1.86, 7.02, 7.09], [2.35, 4.47, 6.27], [7.28, 6.51, 8.7], [6.35, 7.84, 6.28], [1.12, 9.26, 4.97], [9.13, 4.58, 7.53], [10.18, 10.0, 6.46], [4.82, 10.26, 1.41], [5.28, 7.45, 1.78], [3.87, 9.74, 5.56], [0.3, 3.04, 6.89], [4.75, 6.91, 9.64], [0.82, 5.38, 0.51], [9.59, 7.32, 0.62], [9.98, 3.91, 1.68], [4.99, 4.44, 2.44], [9.31, 3.99, 4.63], [2.2, 7.38, 10.04], [9.62, 7.48, 5.4], [4.39, 1.7, 5.71], [2.31, 3.71, 2.48], [4.29, 10.95, 8.19], [4.17, 1.93, 1.04], [10.65, 1.83, 3.47], [6.84, 3.54, 8.9], [0.65, 3.4, 9.33], [6.03, 9.06, 3.89], [2.83, 4.87, 8.7], [10.46, 8.53, 3.03], [6.65, 0.79, 9.29], [3.13, 9.07, 3.11], [4.56, 6.46, 4.34], [8.15, 2.39, 0.03], [2.35, 10.59, 0.27], [3.76, 4.55, 0.09], [6.18, 8.97, 8.7], [2.25, 0.6, 2.96], [6.41, 0.72, 3.72], [0.83, 2.17, 0.71], [9.6, 4.6, 10.25], [10.62, 7.05, 8.91], [6.4, 10.69, 6.36], [7.3, 2.43, 5.7]], "Sr": [[6.6, 1.07, 1.25], [3.89, 9.26, 9.94], [8.71, 8.16, 7.49], [9.32, 6.4, 3.02], [4.57, 2.79, 9.42], [1.29, 8.5, 1.3], [10.83, 5.43, 5.98], [7.09, 7.43, 0.13], [2.29, 7.19, 4.57], [9.53, 1.37, 5.88], [0.84, 0.75, 9.71], [2.08, 2.71, 4.68]]}}, "density": {"method": "The volume that VASP's r²SCAN+rVV10 gave after the learned potential's quench.", "known_error": "It was 4% from the measured density (root mean square) in 45 oxide glasses and dense films.", "g_per_cm3": 3.51}, "thermal_conductivity": {"method": "Calculated by the harmonic theory of Allen and Feldman, in r²SCAN+rVV10 without spin, by our plane-wave PAW DFT code. That relaxed the cell's atoms again at its volume, to 0.003 eV/Å, and found its force constants by perturbation theory, at 500 eV and Γ. They were interpolated to 4×4×4 wavevectors, with the long-ranged forces of the Born charges. A mode's diffusivity sums its couplings to the others by the heat flux, and we gave that sum's delta function a Gaussian's standard deviation of 1.3 meV, which is four spacings of the lower half of the modes. The modes have Bose–Einstein statistics, and the structure is frozen at every temperature. Anharmonicity, the long free paths of sound waves, any electrons' heat and a film's interfaces are left out.", "known_error": "It usually reads low, and it failed its check on films. For about 55 bulk oxide glasses at room temperature, it gave a median 0.8 of the measured value, and 0.65 to 1.1 for eight in ten. About a quarter of those were measured as diffusivities, which we multiplied by our own heat capacities. For 19 oxide and nitride films the median was 0.8 too, but that range was 0.5 to 1.6, and it predicted the changes between one laboratory's films no better than assuming none. In–Zn and In–Ga–Zn oxides read 0.45 to 0.75, and no oxide of Hf or Zr could be checked. Other temperatures are nearly unchecked, and the cold values can be much lower still, as Si₃N₄'s was at 100 K.", "cautions": ["Some of these results are doubtful; see the notes after them."], "at_300_k_w_per_m_k": 0.923, "along_x_y_and_z_at_300_k_w_per_m_k": [0.982, 0.936, 0.85], "by_temperature_w_per_m_k": {"100 K": 0.45, "150 K": 0.631, "200 K": 0.761, "250 K": 0.854, "300 K": 0.923, "400 K": 1.01, "500 K": 1.06, "600 K": 1.09}, "notes_on_the_results": {"cautions": ["In this cell, some interpolated modes away from Γ are imaginary, and are left out."]}}, "dielectric_response": {"method": "Perturbation theory in r²SCAN+rVV10 by our DFT code, on a shifted 2×2×2 mesh, with the ions' part from the harmonic modes at Γ. One soft mode can dominate that part in a cell.", "known_error": "These weren't themselves checked against measurements. In 356 oxide cells both constants were a median 2% above those of a method in VASP, whose static constant erred by about 25% against measured oxides. That one was 1.6 to 1.8 times too high for five of nine films with much La or Zr, and only 0.4 to 0.6 of the four highest measured constants, those of Nb₂O₅, SrTa₂O₆, LaLuO₃ and a bismuth borate.", "electronic_dielectric_constant": 2.82, "static_dielectric_constant": 10.3, "mean_born_charges_e": {"Al": 2.57, "O": -1.86, "Sr": 2.43}}, "run_times": ["r²SCAN+rVV10 relaxation, perturbation theory with a field and Allen–Feldman sums in our DFT code (99 atoms): 392 s on 16 vCPUs (AMD EPYC)."]}